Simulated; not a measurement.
{"formula": "Ga2O3", "space_group": "C2/m", "property": "point defect", "of": {"defect": "Fe on Ga's site", "site": ["Ga", "4i", 0.3413, 0, 0.1855]}, "method": {"name": "r²SCAN supercell at one k-point, searched from several starting structures in PBEsol, relaxed in VASP, given its energies by single points in our DFT code, corrected for its size, and set against HSE06's band edges, with VASP's changes of energy in a larger supercell of 160 atoms", "program": "VASP 6.6.1 for the supercells' structures, with our DFT code for their energies, our DFT code for the band edges and the permittivity, and pydefect 0.10.1 for the correction", "known_error": "Twenty-nine levels of Ti to Cu, nearly all in tetrahedral semiconductors, were 0.2 eV from measured ones on average, but both in gaps of over 3.5 eV were 0.8 too high; formation energies were 0.5 eV off for Schottky and Frenkel pairs, nearly all in halides, and a like calculation of neutral oxygen vacancies was 0.8 eV off; those tests had no larger supercell. This method failed a later check on 3d metals on a host atom's site, though it would have passed without the cases in Ge. It missed 8 of 35 measured levels, and we allowed at most a fifth. With each missed one put at a band edge, it was off by 19% of the gap on average, and a guess of mid-gap by 23%. That leaves out 10 more, which it hadn't been run for. Of the 19 in hosts other than Ge it missed 1, and was off by 10%, against that guess's 24%. All those tests but the oxygen vacancies' had VASP's energies for the supercells, and not our DFT code's. The cells weren't relaxed again in our DFT code, which would usually change the energies only slightly. A capture's relaxation and emission peak are more sensitive to that."}, "notes": ["Where Fe has a partly filled d or f shell, its levels are less sure, since r²SCAN misplaces such a shell.", "The remaining notes are on the crystal's structure and ground state.", "The gap in r²SCAN is typically 20 to 30% too narrow, by our tests."], "caution": "Some of these results are doubtful; see the notes after them.", "structure": {"cell": {"a": 12.255, "b": 3.039, "c": 5.808, "beta": 103.81}, "sites": [["Ga", "4i", 0.0905, 0, 0.2948], ["Ga", "4i", 0.3413, 0, 0.1855], ["O", "4i", 0.1642, 0, 0.6092], ["O", "4i", 0.1733, 0, 0.0635], ["O", "4i", 0.4963, 0, 0.7562]], "relaxed_in": "r²SCAN", "starting_structure": "a measured one from the Crystallography Open Database"}, "values": {"host_band_gap_eV": 4.18, "stable_charges": [2, 1, 0, -1], "transition_levels": [{"charges": "+2/+1", "above_valence_band_eV": 0.88, "below_conduction_band_eV": 3.3}, {"charges": "+1/0", "above_valence_band_eV": 1.42, "below_conduction_band_eV": 2.76}, {"charges": "0/-1", "above_valence_band_eV": 4.06, "below_conduction_band_eV": 0.12}], "formation_energy_with_fermi_level_at_valence_band_top_eV": {"+2": -2.02, "+1": -1.14, "0": 0.28, "-1": 4.34}, "formation_energy_with_fermi_level_in_mid_gap_eV": 0.28, "growth_for_these_energies": {"favours_the_defect": "most", "chemical_potentials_from_elements_at_0_K_eV": {"Fe": -2.57, "Ga": -3.57}, "in_equilibrium_with": ["solid Fe₂O₃ from the Materials Project"]}, "unpaired_electrons": {"+2": 3, "+1": 2, "0": 5, "-1": 4}, "capture_of_a_carrier": {"charge_before": 2, "captures": "electron", "zero_phonon_line_eV": 3.3, "relaxation_energy_eV": 0.62, "mean_phonon_energy_meV": 70, "huang_rhys_factor": null, "classical_barrier_to_nonradiative_capture_eV": null, "emission_peak_if_radiative_eV": 2.68, "emission_width_at_300_K_eV": 0.53}}, "measured": ["Measured on Ga2O3 (β, C2/m): defect level below the conduction band 0.8 eV (for Fe, deep acceptor, mainly on octahedral Ga(II) site).", "Measured on Ga2O3 (β, C2/m): defect level below the conduction band 0.86 eV (for Fe, deep acceptor, temperature-dependent Hall effect).", "Measured on Ga2O3 (β, C2/m): defect level below the conduction band 0.8 eV (single crystal, for Fe, acceptor, Fe on Ga site, E2 electron trap, approximate)."], "ground_state": {"method": "r²SCAN", "program": "our DFT code", "energy_above_hull_meV_per_atom": 0, "magnetic_order": "none"}, "notes_on_the_results": {"notes": ["Charges from +3 to −3 were calculated, in a supercell of 80 atoms whose images lie 9.5 Å apart. There, at one mean-value k-point, away from Γ, VASP relaxed 110 defect structures with PBEsol, and then, with r²SCAN, the best at each charge that the defect held. A relaxation stops, often at its first step in the second functional, once it is predicted to gain under 4 meV more in the first or 8 meV in the second, and that gain is counted. One that runs out of steps may have up to 50 meV left. The size correction (after Kumagai and Oba) uses a static permittivity of 10.0 to 12.4 by axis. Each of two sites of Ga had its own search through the charges. The numbers here are for the site Ga2, on which the defect costs least in r²SCAN, to within 0.05 eV, at a charge of 0.", "Aligned by the mean electrostatic potential, HSE06's valence-band top lies 0.85 eV below r²SCAN's, and its conduction-band bottom 0.33 eV above r²SCAN's, whose gap is 3.00 eV with the supercell's settings. Unless it is said below, a deep level stays put while those edges move, so its depth changes by that edge's shift.", "The formation energies and levels are from single points in our DFT code with r²SCAN, at the same k-point, on the structures that VASP relaxed: the perfect cell's and the defect's at charges of +3, +2, +1, 0 and −1. The elements' energies are our DFT code's too, as the chemical potentials are. The structures, the spins, the orbitals that decide which states count, the changes in the larger supercell and the relaxation that follows a capture are VASP's. So are r²SCAN's own gap and band edges above, and the energy by which the perfect crystal traps a carrier, which therefore compares only roughly with the energies here. Any other structure's energy is VASP's, plus the two codes' difference at the nearest of those charges.", "With r²SCAN, VASP also relaxed the states that are stable or nearly so in a larger supercell, of 160 atoms whose images lie 12.2 Å apart, and corrected them likewise. That changed their energies by −0.03 eV at +2, −0.02 eV at +1, −0.01 eV at 0 and −0.04 eV at −1. The results include those changes, while the structures, the relaxation that follows a capture and any other state's energy are the first cell's. Counting from the valence-band top, the first cell alone gave (+2/+1) at 0.87 eV; (+1/0) at 1.40 eV; (0/−1) at 4.09 eV.", "At a charge of −1, with four unpaired electrons and 92% of the atoms' spin on one Fe, it has 6 O at 1.98 to 2.20 Å, where Ga had 6 O at 1.94 to 2.08 Å. At a charge of 0, with five unpaired electrons and 85% of the atoms' spin on one Fe, it has 6 O at 1.95 to 2.14 Å, where Ga had 6 O at 1.94 to 2.08 Å. At a charge of +1, with two unpaired electrons and 89% of the atoms' spin on one Fe, it has 6 O at 1.85 to 1.99 Å, where Ga had 6 O at 1.94 to 2.08 Å. At a charge of +2, with three unpaired electrons and 82% of the atoms' spin on one Fe, it has 6 O at 1.82 to 1.97 Å, where Ga had 6 O at 1.94 to 2.08 Å.", "At a charge of +2 the defect can capture an electron from the conduction-band bottom, which frees 3.30 eV. The atoms then move, by 1.0 amu^½ Å in mass-weighted distance, and give 0.62 eV to phonons, so the emission peaks at 2.68 eV. Of that relaxation, 0.34 eV is the correction for the cell's size, mostly for the ions' polarisation beyond it. The motion and its forces are only those within the cell. By the forces that set off that motion, the phonons' mean energy is 70 meV. That makes the band 0.49 eV wide at half its height in the cold, and 0.53 eV at 300 K. The classical barrier to capture and the Huang–Rhys factor are too sensitive to the small forces that were left on the initial structure to be given. Any error in HSE06's gap passes into these energies. Stiff modes rule the phonons' mean energy, so a Huang–Rhys factor made from it would be a lower bound. This isn't the light of a transition within Fe's own d or f shells, which wasn't calculated. In our tests in GaN, this method's emission peaks were 0.15 to 0.9 eV too low.", "The levels on the other site are only for information, and are from r²SCAN's energies in the first supercell, counted from HSE06's valence-band top. On Ga1 it costs 0.08 eV more in mid-gap, and has (+3/+2) at 0.03 eV; (+2/+1) at 0.58 eV; (+1/0) at 1.23 eV.", "With the Fermi level at the valence-band top, the formation energy is 1.22 eV at a charge of +3. By these runs that charge is never stable, and in a larger cell the defect may not keep it.", "O₂ is taken as no richer than at 1000 K and 1 bar, and all else is at 0 K. With the Fermi level less than 1.14 eV above the valence-band top its energy is below zero, so it would form until it had pushed the Fermi level back.", "The level (0/−1) lies inside r²SCAN's own conduction band, and would leave the gap if it moved with that edge to HSE06's. By this method, the last hole at a charge of +2 is bound hardly more deeply, if at all, than one that traps itself in the perfect crystal, which gains 0.68 eV with its self-interaction avoided. So it may belong or pass to the host, and that charge may not be stable. Only the nearest neighbours are listed, so longer bonds may be left out. An element's sites are numbered in the order in which the structure lists them. HSE06 often makes so wide a gap too narrow, by a few tenths of an eV or, in the widest, by over 2 eV, so levels may lie further from one edge or both than is given, and one just inside the true gap may be missed. The edges' error also passes into the formation energies of charged states, and of those with a shallow or localised carrier."]}, "run_times": {"this_property": ["Our DFT code, r²SCAN single point, 7 runs: from 14 s (10 atoms, 96 k-points) to 3.0 min (80 atoms, 1 k-point, spin-polarised) on 4 vCPUs (Intel Xeon), summing to 12 min.", "Our DFT code, HSE06 single point with band energies (10 atoms, 72 k-points, bands at 5 k-points): 32 s on 16 vCPUs (Intel Xeon).", "Our DFT code, r²SCAN single point with band energies (10 atoms, 200 k-points, bands at 4 k-points): 5 s on 4 vCPUs (Intel Xeon).", "Our DFT code, r²SCAN DFPT Γ-point phonons, permittivity and Born charges with their ground state (10 atoms, 96 k-points, 96-point k-mesh for the density and further k-points of its own for the field's response): 20 s on 16 vCPUs (Intel Xeon).", "pydefect, finite-size charge corrections, 118 runs: 2 to 3 s each on 4 vCPUs, summing to 4.4 min.", "Its runs, timed or not, include those on the perfect crystal, and any on an element, but not those behind its hull of competing phases."]}}